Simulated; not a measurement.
{"property": "core-level binding energies and their shifts (XPS)", "surface": "amorphous InGaZnO₄ with 6.9 OH per nm²", "species": "SiMe3(NMe2) ((dimethylamino)trimethylsilane), adsorbed whole. No atom of it is within bonding distance of the surface. It accepts 1 hydrogen bond.", "structure_from": "r²SCAN+rVV10 in our DFT code relaxed it, after a search with a learned potential. It's the lowest structure found in which the adsorbate stays whole, and its reactions, which may lead lower, weren't searched for. In that functional it lies at -1.02 eV from the clean slab and the free adsorbate.", "series": ["Core levels after adsorption of trimethylsilyl compounds, Me3SiX, on amorphous InGaZnO₄ with 6.9 OH per nm², changing the group X", "Core levels after adsorption of SiMe3(NMe2) on hydroxylated amorphous oxides, changing the oxide"], "slab": "The slab was cut from a glass that the learned potential PET-MAD-S 1.6 quenched from the melt, and that r²SCAN+rVV10 relaxed to zero stress. Its lower part is held, and carries three split water molecules. That potential placed the water, and annealed the slab, and r²SCAN+rVV10 then chose among several forms. Here its cell has 55 O, 12 Zn, 12 In, 12 Ga, 29 H, Si, 5 C and N in all, on 1.16 nm², which makes 0.86 of the added species per nm². This is one patch of 1.2 nm² of one glass, whose sites differ from each other and from other patches'. The clean face is metastable, as a rearranged form of a slab of 105 atoms lies about 0.4 eV lower in r²SCAN+rVV10.", "definition": "A binding energy is the energy that takes one electron out of that atom's core shell, with the other electrons relaxed and the nuclei held, as in the main line of an X-ray photoelectron spectrum (XPS). It counts from the clean face's vacuum level, with the substrate's own lines held where they are on the clean face, as spectra are aligned in practice. A measured spectrum counts from the sample's Fermi level, and so lies several eV lower, so it's the distances between the lines here, the substrate's included, that compare with one. A shift is this line less the other, so that a positive one is a higher binding energy. Its initial-state part is the change in the depth of the shell's Kohn–Sham level without a hole, and its final-state part is the rest, which is negative where the hole is better screened. Satellites, multiplets and vibrations are left out.", "method": "Plane-wave PAW DFT in VASP 6.6.1, in r²SCAN, HSE06 and PBEsol, all on that one structure, with a cutoff of 450 eV, real-space projectors, Gaussian smearing of 0.05 eV, the Γ point, and the Coulomb kernel cut off across the vacuum. The PAW files are O, Zn, In_d, Ga_d, H, Si_GW, C and N_GW. Each energy is the difference of two self-consistent total energies, with and without the hole (ΔSCF). The hole is spherical and has no spin, and the rest of the core is frozen. The runs have no spin. The electron leaves the slab. Our own classical correction turns the thin slab, with a hole in every cell, into a thick solid with one hole. It treats the hole as a charge in a layered dielectric (after Komsa and Pasquarello, Phys. Rev. Lett. 110, 095505, 2013), whose permittivity is the slab's own answer to a field in r²SCAN. With a hole the bands' fillings are held, with few or no empty bands, so VASP's warnings of too few bands and of their order are expected. The energy is minimised until a step gains under 3 meV, or for at most 16 steps (twice, if those still gain over 30), in PBEsol from the ground state's orbitals, and then in each other functional from the last one's. That aims at the state which grows out of the ground state, though where the hole pulls an empty level down, electrons can drift into it. Charges are Bader's, from critic2, and count the hole's own. They're only a rough guide to a shift, since a hole makes its atom's basin swell, and the border between two atoms of one element moves easily. So a species' gain of Bader electrons overstates what the hole draws from the slab, most of all where its atom is bonded to the surface. A bond here is a distance within about 0.4 Å of the sum of two covalent radii.", "scale": "The calculation gives only differences, so each functional is made to match one measured line of each element, which no shift depends on: Si 2p3/2 at 107.1 eV in SiH4 gas (our estimate from the 107.3 eV that Ozaki et al., 2016 give for Si 2p, which we take for the doublet's centre); N 1s at 405.52 eV in NH3 gas (as given by Jana and Herbert, 2023); C 1s at 290.84 eV in CH4 gas (as given by Wang and Chong, 2025); Ga 2p3/2 at 1116.4 eV from the Fermi level in gallium (as given by the X-Ray Data Booklet), with HSE06 made to match r²SCAN on GaMe3 gas instead; In 3d5/2 at 443.9 eV from the Fermi level in indium (as given by the X-Ray Data Booklet), with HSE06 made to match r²SCAN on InMe3 gas instead; O 1s at 539.9 eV in H2O gas (as given by Ozaki et al., 2016); Zn 2p3/2 at 1021.8 eV from the Fermi level in zinc (as given by the X-Ray Data Booklet), with HSE06 made to match r²SCAN on ZnMe2 gas instead. ", "known_errors": "Our lab check was on OH, water and small molecules on oxides, half of them on TiO₂. r²SCAN missed 14 measured shifts between two lines of one element in one sample by 0.30 eV on average, or 11% of their mean size (HSE06 by 0.31 eV and PBEsol by 0.29 eV), and by 1.1 at most, and had the right sign in 14 of the 14 of 0.2 eV or more. It missed 4 distances between lines of unlike elements by 0.34 eV on average, or 0.16% (HSE06 by 0.26 eV and PBEsol by 0.53 eV), and by 0.5 at most. That met our own marks. It had no case like this one, with such a species on this sort of substrate, so these values' errors may be larger. The scale of Ga, In and Zn is set in a metallic crystal, and carries over to other materials less well. On such scales r²SCAN's binding energies of gases were off from measurements by -0.1 to +0.1 eV for Sn, -1.2 to -0.3 eV for Ti, -1.1 to -0.3 eV for Cr, +0.3 to +0.4 eV for Fe and +0.2 to +0.9 eV for Co (at most 0.3%), and no other element was tested. A distance between such a line and another element's has that error too, and shifts between like compounds should be surer. On the molecules by which we chose the PAW files, r²SCAN's shifts differed on average from those of all-electron PySCF, whose whole core relaxes, by 0.18 eV for Si (7%; 6 molecules; 0.11 eV in the final-state part alone), 0.04 eV for N (1%; 8 molecules; 0.02 eV in the final-state part alone), 0.05 eV for C (1%; 10 molecules; 0.03 eV in the final-state part alone), 0.04 eV for Ga (2%; 4 molecules; 0.29 eV in the final-state part alone), 0.04 eV for In (2%; 3 molecules; 0.08 eV in the final-state part alone), 0.03 eV for O (2%; 8 molecules; 0.05 eV in the final-state part alone) and 0.14 eV for Zn (6%; 3 molecules; 0.29 eV in the final-state part alone). In tests on a few insulators and semiconductors, a line moved by 0.03 eV on average and 0.16 at most with the holes twice as far apart, at the same coverage (21 holes, in PBEsol); by 0.03 eV on average and 0.10 at most with a thicker slab (9 holes, in PBEsol); by 0.01 eV on average and 0.08 at most with a finer k-mesh (15 holes, in PBEsol); by 0.03 eV on average and 0.13 at most with a cutoff of 600 eV and exact projectors (9 holes, in r²SCAN). Between our thin slabs of one compound, the distance of the substrate's own lines from each other varies by up to about 0.4 eV (0.7 in SrTiO₃). No shift of a surface species from a free molecule was checked against measurements, and such a one also has the error of the face's vacuum level. The lines are for this coverage, and include the field of the species in the other cells. In three PBEsol tests outside metals, a quarter of the coverage moved a line by 0.14 to 0.37 eV, or 14 to 27% of the species' change to the vacuum level. A line also depends on its structure: bonds 0.02 Å shorter moved one molecule's Hf 4f by 0.22 eV.", "substrate": {"about": "Its own lines are of a hole on one atom near the clean slab's middle, which is only 5 Å under its outermost atoms, moved by their initial-state shifts to the mean of that element's atoms there.", "binding_energy_eV": {"In 3d5/2": {"r²SCAN": 448.97, "HSE06": 449.05, "PBEsol": 448.82}, "Ga 2p3/2": {"r²SCAN": 1121.72, "HSE06": 1121.84, "PBEsol": 1121.49}, "Zn 2p3/2": {"r²SCAN": 1025.85, "HSE06": 1025.97, "PBEsol": 1025.75}, "O 1s": {"r²SCAN": 534.55, "HSE06": 534.54, "PBEsol": 534.64}}, "standard_deviation_of_those_atoms'_levels_in_r²SCAN_eV": {"In": 0.35, "Ga": 0.36, "Zn": 0.21, "O": 0.43}, "electronic_permittivity_in_the_slab's_middle_in_r²SCAN": 4.0, "change_of_the_vacuum_level_from_the_clean_face's_in_r²SCAN_eV": -0.32}, "lines": [{"line": "Si 2p3/2", "atom": "Si1", "which_is": "Si in SiMe3(NMe2) (which has no bond to the surface), bonded to N and 3 C", "atoms_like_it_with_itself": 1, "bond_lengths_ang": {"N": [1.78], "C": [1.86, 1.87, 1.88]}, "height_over_the_clean_face's_outermost_heavy_atom_ang": 1.1, "binding_energy_eV": {"r²SCAN": 105.4, "HSE06": 105.45, "PBEsol": 105.33}, "shifts": [{"from": "free SiMe3(NMe2)'s Si bonded to N and 3 C", "eV": {"r²SCAN": -0.45, "HSE06": -0.43, "PBEsol": -0.53}, "initial-state_part_in_r²SCAN_eV": 0.5, "final-state_part_in_r²SCAN_eV": -0.95}], "in_r²SCAN": {"bader_charge_without_and_with_the_hole_e": [2.85, 2.1], "species'_gain_of_bader_electrons_with_the_hole": 0.09, "correction_for_the_hole's_images_already_included_eV": 3.1}}, {"line": "N 1s", "atom": "N2", "which_is": "N in SiMe3(NMe2) (which has no bond to the surface), bonded to 2 C and Si", "atoms_like_it_with_itself": 1, "bond_lengths_ang": {"C": [1.46, 1.47], "Si": [1.78]}, "hydrogen_bonds": ["accepted from O, 1.64 Å from the H"], "height_over_the_clean_face's_outermost_heavy_atom_ang": 1.2, "binding_energy_eV": {"r²SCAN": 403.63, "HSE06": 403.69, "PBEsol": 403.73}, "shifts": [{"from": "free SiMe3(NMe2)'s N bonded to 2 C and Si", "eV": {"r²SCAN": -0.1, "HSE06": -0.07, "PBEsol": -0.16}, "initial-state_part_in_r²SCAN_eV": 0.96, "final-state_part_in_r²SCAN_eV": -1.06}], "in_r²SCAN": {"bader_charge_without_and_with_the_hole_e": [-1.5, -1.32], "species'_gain_of_bader_electrons_with_the_hole": 0.12, "correction_for_the_hole's_images_already_included_eV": 3.12}}, {"line": "C 1s", "atom": "C3", "which_is": "C in SiMe3(NMe2) (which has no bond to the surface), bonded to 3 H and Si", "atoms_like_it_with_itself": 3, "bond_lengths_ang": {"H": [1.09, 1.09, 1.09], "Si": [1.87]}, "height_over_the_clean_face's_outermost_heavy_atom_ang": -0.6, "binding_energy_eV": {"r²SCAN": 288.51, "HSE06": 288.57, "PBEsol": 288.46}, "shifts": [{"from": "free SiMe3(NMe2)'s C bonded to 3 H and Si (the one at 289.62 eV in r²SCAN, 1.88 Å from its heavy neighbour)", "eV": {"r²SCAN": -1.11, "HSE06": -1.07, "PBEsol": -1.23}, "initial-state_part_in_r²SCAN_eV": 0.21, "final-state_part_in_r²SCAN_eV": -1.32}], "in_r²SCAN": {"bader_charge_without_and_with_the_hole_e": [-0.8, -1.43], "species'_gain_of_bader_electrons_with_the_hole": 0.08, "range_of_the_like_atoms'_initial-state_shifts_from_this_one_eV": [-0.02, 0.28], "correction_for_the_hole's_images_already_included_eV": 2.9}}, {"line": "C 1s", "atom": "C4", "which_is": "C in SiMe3(NMe2) (which has no bond to the surface), bonded to 3 H and N", "atoms_like_it_with_itself": 2, "bond_lengths_ang": {"H": [1.09, 1.1, 1.1], "N": [1.47]}, "height_over_the_clean_face's_outermost_heavy_atom_ang": 1.3, "binding_energy_eV": {"r²SCAN": 290.54, "HSE06": 290.59, "PBEsol": 290.45}, "shifts": [{"from": "free SiMe3(NMe2)'s C bonded to 3 H and N", "eV": {"r²SCAN": -0.62, "HSE06": -0.58, "PBEsol": -0.69}, "initial-state_part_in_r²SCAN_eV": 0.36, "final-state_part_in_r²SCAN_eV": -0.98}], "in_r²SCAN": {"bader_charge_without_and_with_the_hole_e": [0.35, -0.77], "species'_gain_of_bader_electrons_with_the_hole": 0.08, "range_of_the_like_atoms'_initial-state_shifts_from_this_one_eV": [0.0, 0.12], "correction_for_the_hole's_images_already_included_eV": 3.13}}], "agreement_of_the_functionals": {"shifts_whose_sign_they_agree_on": 3, "shifts_whose_sign_they_disagree_on": 0, "other_shifts_within_0.1_eV_of_zero_in_one_or_more": 1, "their_mean_span": "0.11 eV, or 20% of the shifts' mean size"}, "structure": {"about": "In Å, with z along the outward normal. The atoms with lines are numbered, and the rest of the species and the slab's nearest atoms follow.", "cell_ang": [[10.829, 0.0, 0.0], [0.318, 10.751, 0.0], [0.0, 0.0, 25.0]], "atoms": ["Si1 0.00 0.00 0.00", "N2 -0.13 -1.77 0.10", "C3 0.65 0.35 -1.71", "C4 1.15 -2.48 0.27", "C -1.66 0.80 0.24", "H -1.53 1.88 0.13", "H -2.42 0.49 -0.48", "H -2.06 0.63 1.24", "C 1.12 0.65 1.37", "H 1.46 1.66 1.13", "H 1.98 0.02 1.57", "H 0.55 0.72 2.30", "H 1.47 -0.32 -1.99", "H 1.03 1.37 -1.78", "H -0.15 0.24 -2.45", "C -1.16 -2.36 0.95", "H -2.10 -1.82 0.83", "H -0.88 -2.34 2.01", "H -1.32 -3.41 0.67", "H 1.93 -2.02 -0.33", "H 1.03 -3.52 -0.05", "H 1.48 -2.48 1.31", "H -0.41 -2.25 -1.44", "H -7.82 0.37 -0.05", "O -9.36 3.70 -1.68", "O -7.28 -0.27 -0.52", "H -11.53 3.02 -2.07", "O -4.56 0.85 -1.68", "H -4.03 -1.73 -0.74", "O -3.36 -1.65 -1.43", "H -2.27 1.42 -3.30", "O -0.59 -2.72 -2.33", "O -12.08 2.85 -2.86", "Ga -8.07 3.38 -2.94", "O 0.10 -1.26 -4.93", "O -2.75 0.70 -3.75", "O -8.96 2.57 -4.35", "H -9.50 4.64 -1.57", "Ga -3.94 -0.50 -2.90", "Ga 0.54 -2.62 -3.79", "Ga -6.39 0.49 -1.87", "O 2.43 -2.90 -3.56", "Zn -10.88 2.76 -4.43", "O -13.23 5.57 -1.58", "O -6.76 2.16 -2.54", "In -1.82 -0.43 -5.33"]}, "run_times": ["the ground state of a slab in VASP, in PBEsol and then r²SCAN and then HSE06, with its answer to a field (127 atoms): 1,644 s on 16 vCPUs (AMD EPYC).", "a core hole of a slab in VASP, in PBEsol and then r²SCAN and then HSE06, 4 runs (127 atoms): 930 to 1,473 s each on 16 vCPUs (AMD EPYC, Intel Xeon)."]}